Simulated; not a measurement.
{"formula": "Y6PtSe5", "space_group": "C2/m", "property": "optical response and colour of a metal", "method": {"name": "r²SCAN", "program": "dft", "known_error": "In our tests on 21 metals, its reflectance near 633 nm missed the measured one by 4 percentage points in the median, but by 19 to 28 in copper, TiN and AuAl₂, and in an earlier test by 38 in VN."}, "notes": ["The spectrum is that of independent particles, without local fields or spin–orbit coupling. The free electrons' damping isn't calculated, but taken as 0.1 eV. The transitions between bands are smeared by 0.1 eV, and their lifetimes, which would smooth peaks and dips, are left out.", "A reflectance is a flat surface's at normal incidence, and the colour is that of its mirror reflection in daylight. They and ε are means over polarisations. The film is free-standing and has that mean ε, and the sunlight is AM1.5G. The sphere is far smaller than the wavelength, and a value for a range is a mean over photon energy. The dip is the lowest clear local minimum from 390 to 750 nm, and its place is only rough.", "The lowest plasmon is taken as the first energy at which ε₁ rises through zero with an ε₂ under 2, or under 5 if that zero is sharp. The strongest peak of energy loss can lie far higher. Over 8 eV ε₁ often grazes zero, so the plasmon can be many eV wide, and another zero could have counted. Its energy hasn't been tested against measurement."], "values": {"unscreened_plasma_energy_of_free_electrons_eV": 1.52, "least_unscreened_plasma_energy_over_polarisations_eV": 1.42, "polarisation_of_plasmon_and_onset": "in the direction in which the crystal conducts best", "lowest_plasmon_eV": 15.9, "interband_onset_eV": null, "reflectance_percent": {"450 nm": 19, "550 nm": 31, "633 nm": 41, "650 nm": 43}, "permittivity_at_633_nm": {"ε1": -1.0, "ε2": 8.0}, "dip_in_reflectance": {"wavelength_nm": 420, "reflectance_percent": 18}, "interband_ε2": {"0.5 eV": 43, "0.75 eV": 29, "1 eV": 21, "1.25 eV": 16, "1.5 eV": 14, "2 eV": 7.6, "3 eV": 3.3, "5 eV": 7.3}, "plasmonic_quality_−ε1/ε2_at_633_nm": 0.13, "colour_CIELAB": {"L*": 63, "a*": 7, "b*": 19, "C*": 20}, "sunlight_absorbed_by_an_opaque_piece_percent": 58, "daylight_through_a_10_nm_film_percent": 57, "width_of_hyperbolic_range_eV": 0.0, "absorption_of_a_small_sphere_in_water_um2_per_um3": {"400 to 700 nm": 23, "700 to 1350 nm": 9.6}, "mean_interband_ε2_from_800_to_2500_nm": 23}, "structure": {"cell": {"a": 7.13, "b": 12.326, "c": 7.107, "beta": 109.58}, "sites": [["Y", "4i", 0.2369, 0, 0.7583], ["Y", "8j", 0.2368, 0.1586, 0.2378], ["Pt", "2a", 0, 0, 0], ["Se", "2d", 0, 0.5, 0.5], ["Se", "4g", 0, 0.3343, 0], ["Se", "4h", 0, 0.1751, 0.5]], "relaxed_in": "r²SCAN", "starting_structure": "a calculated one from the Alexandria database"}, "ground_state": {"method": "r²SCAN", "program": "dft", "energy_above_hull_meV_per_atom": 0, "magnetic_order": "none"}, "notes_on_the_results": {"notes": ["The free electrons' plasma energy is 1.52 eV (1.7 at 38° from a, 1.5 along b and 1.4 at 18° from c). The plasmon is given for light polarised in the direction in which the crystal conducts best. That polarisation's ε₁ first rises through zero at 1.00 eV, but with an ε₂ of 19 that is too damped to count as a plasmon. The lowest zero that is sharp, or has little loss, is the plasmon at 15.90 eV.", "Up to 8 eV, the mean ε₂ of the transitions between bands has a local peak of 9.1 at 5.4 eV. For light polarised in the direction in which the crystal conducts best, the ε₂ of the transitions between bands is already over 1 at 0.3 eV, the lowest energy that is looked at, so no onset is given. A clear window, in which it stays under 1 just above the plasmon, is looked for only where the plasmon lies under 5 eV.", "At 633 nm, depending on the polarisation, the reflectance runs from 37 to 46%, a contrast of 9 points.", "Between 0.5 and 5 eV, a small sphere of it in water absorbs with its most prominent peak at 2.22 eV, where its cross-section for each volume is 30 μm² per μm³ and ε is −0.45 + 5.8i for the polarisation that absorbs most. The sphere's plasmon needs ε₁ near −3.5 and a small ε₂.", "From 0.3 eV, the lowest energy that is looked at, to 1.72 eV, ε₁ is negative for one polarisation and positive for another, and that is the widest of several such stretches. But to count as hyperbolic it has to be larger in size than ε₂ in both, and no such range is 0.05 eV wide. Within that stretch it comes nearest at 1.20 eV, where ε is −6.0 + 16i along b and 4.0 + 19i at 7° from c."]}, "run_times": {"this_property": ["r²SCAN single point with independent-particle optics (12 atoms, 6×6×6 k-mesh, 200 bands, k·p interpolation between the k-points): 59 s on 16 vCPUs (AMD EPYC)."]}}